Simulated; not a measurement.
{"formula": "PbAs2Se4", "space_group": "R-3m", "property": "effective masses", "method": {"name": "r²SCAN+rVV10 without spin–orbit coupling or phonons, as the bare bands' conductivity masses, averaged over each edge's carriers at 300 K", "program": "The DFT code and BoltzTraP2 26.3.1", "known_error": "In our tests against HSE06 with spin–orbit coupling, r²SCAN's mean masses were 8% off for the electrons of 12 semiconductors and 13% off for the holes of nine, which were mostly too light."}, "notes": ["A carrier's mass is the harmonic mean over directions.", "The distance to the next band is the least at one k-point, among the states within 0.1 eV of the edge.", "Spin–orbit coupling on its heavy atoms can change the masses markedly.", "Coordinates of k are in the reciprocal axes of the conventional cell."], "caution": "The crystal's structure or ground state is in some doubt; see the notes after the results.", "structure": {"cell": {"a": 3.906, "c": 38.948}, "sites": [["Pb", "3a", 0, 0, 0], ["As", "6c", 0, 0, 0.4282], ["Se", "6c", 0, 0, 0.1301], ["Se", "6c", 0, 0, 0.2823]], "relaxed_in": "r²SCAN+rVV10", "starting_structure": "a calculated one from the Alexandria database"}, "values": {"electron_mass_mₑ": 0.17, "electron_masses_by_direction_mₑ": {"in the ab plane": 0.12, "along c": 0.91}, "electron_density_of_states_mass_mₑ": 0.22, "effective_density_of_conduction_states_at_300_K_per_cm3": 2.5e+18, "conduction_bottom_at": "zone-boundary point k = (0, 0, 1.5)", "distance_to_the_next_conduction_band_eV": 0.69, "hole_mass_mₑ": 0.6, "hole_masses_by_direction_mₑ": {"in the ab plane": 0.54, "along c": 0.8}, "hole_density_of_states_mass_mₑ": 1.2, "effective_density_of_valence_states_at_300_K_per_cm3": 3.3e+19, "valence_top_at": "zone-boundary point k = (0, 0, 1.5)", "distance_to_the_next_valence_band_eV": 0.19}, "ground_state": {"method": "r²SCAN+rVV10", "program": "dft", "energy_above_hull_meV_per_atom": 70, "magnetic_order": "none"}, "notes_on_the_results": {"notes": ["The remaining notes are on the crystal's structure and ground state.", "Spin–orbit coupling narrows the gap in r²SCAN+rVV10 little, if at all. In our tests on such compounds of Pb, Bi or Po, that gap was typically 20 to 30% narrower than HSE06's, which may itself be too wide."]}, "run_times": {"this_property": ["r²SCAN+rVV10 single point with band energies (7 atoms, 128 k-points, bands at 49 k-points): 10 s on 4 vCPUs (Intel Xeon).", "r²SCAN+rVV10 single point with band energies, 5 runs (7 atoms, 128 k-points): from 5 s (bands at 280 k-points) to 13 s (bands at 320 k-points) on 16 vCPUs (Intel Xeon), summing to 43 s.", "BoltzTraP2, band interpolation and Boltzmann transport (7 atoms, 3 bands, 813 irreducible k-points): 45 s on 4 vCPUs (AMD EPYC).", "Together these used 15 vCPU-minutes."]}}